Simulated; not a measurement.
{"formula": "Li2InSn", "space_group": "Pmmn", "property": "plasma frequency and Fermi velocity", "method": {"name": "r²SCAN", "program": "The DFT code and BoltzTraP2 26.3.1", "known_error": "In our tests on 28 metals, its plasma frequencies missed the measured ones by 13% in the median and were mostly too high, most of all in the magnets Fe and FeSn, at 1.7 and 2.6 times the measured."}, "notes": ["BoltzTraP2 interpolated the bands from 539 irreducible k-points. The sums over the Fermi surface are at 300 K, without spin–orbit coupling. The plasma frequency is Drude's, unscreened. All electrons are taken to have one mean free path λ, which isn't calculated. Correlations that make electrons heavier are left out."], "values": {"plasma_frequency_eV": 5.89, "rms_fermi_velocity_1e5_m_per_s": 10.9, "resistivity_times_mean_free_path_1e-16_ohm_m2": 16.6, "lowest_plasma_frequency_eV": 4.61, "highest_plasma_frequency_eV": 7.54, "resistivity_times_mean_free_path_along_best_axis_1e-16_ohm_m2": 11.5, "resistivity_times_mean_free_path_along_worst_axis_1e-16_ohm_m2": 23.2}, "structure": {"origin_choice": 2, "cell": {"a": 4.787, "b": 6.561, "c": 5.084}, "sites": [["Li", "4e", 0.25, 0.0009, 0.1777], ["In", "2a", 0.25, 0.25, 0.6825], ["Sn", "2b", 0.25, 0.75, 0.6953]], "relaxed_in": "r²SCAN", "starting_structure": "a calculated one from the Open Quantum Materials Database"}, "ground_state": {"method": "r²SCAN", "program": "dft", "energy_above_hull_meV_per_atom": 9, "magnetic_order": "none"}, "notes_on_the_results": {"notes": ["The plasma frequency is 7.54 eV along b, 5.11 along a and 4.61 along c, with a root mean square of 5.89. On their own k-mesh, these sums have 0.22 states per eV and atom at the Fermi level.", "The resistivity times λ is 11.5 × 10⁻¹⁶ Ω m² along b, 19.8 along a and 23.2 along c, with a harmonic mean of 16.6."]}, "run_times": {"this_property": ["r²SCAN single point with band energies (8 atoms, 280 k-points, bands at 96 k-points): 7 s on 4 vCPUs (AMD EPYC).", "r²SCAN single point with band energies, 4 runs (8 atoms, 280 k-points): from 3 s (bands at 220 k-points) to 32 s (bands at 539 k-points) on 16 vCPUs, summing to 53 s.", "BoltzTraP2, band interpolation and Boltzmann transport, 3 runs (8 atoms, 4 bands): from 9 s (539 irreducible k-points) to 18 s (220 irreducible k-points) on 4 vCPUs (AMD EPYC), summing to 40 s.", "Together these used 17 vCPU-minutes."]}}